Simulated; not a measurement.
{"formula": "V2CoIr9", "space_group": "P4/mmm", "property": "electric field gradients and quadrupole couplings", "method": {"name": "r²SCAN", "program": "dft", "known_error": "These runs use the DFT code's usual PAW data, as the ground state did."}, "notes": ["The gradients are for atoms at rest. Vzz is the tensor's principal value of largest size. A coupling is the size of eQVzz/h, for the isotope's tabulated quadrupole moment Q (Stone, IAEA, INDC(NDS)-0833, 2021). A site's number counts its element's sites in the structure's order.", "Spin–orbit coupling is left out, which can move the gradients at and beside Ir. In our tests it moved some heavy elements' by next to nothing, and Bi's in Bi₂Se₃ by over half.", "The gradients are those of the magnetic state, whose order, uneven filling of the orbitals or slight distortion can give a site a gradient or an asymmetry that the structure's symmetry forbids. Where it makes a site's atoms differ, the largest is given. An NQR line leaves out the hyperfine field of that order, which would split it.", "The remaining notes are on the crystal's structure and ground state.", "r²SCAN puts the magnetic metals Cr, Fe and Co too low in energy beside many of their compounds, so one that has been made can seem unstable, most of all where that element is among its competing phases.", "r²SCAN can give a metal moments that are too large, or that the real one lacks, and can choose the wrong order."], "caution": "Some of these results are doubtful; see the notes after them.", "values": {"sites": {"V": {"Vzz_1e21_V_per_m2": 0.03}, "Co": {"Vzz_1e21_V_per_m2": -4.0, "asymmetry": 0.0, "isotope": "59Co", "quadrupole_coupling_size_MHz": 40.6, "highest_NQR_line_MHz": 8.71}, "Ir1": {"Vzz_1e21_V_per_m2": -8.0, "asymmetry": 0.0, "Vzz_axis": "along c", "isotope": "191Ir", "quadrupole_coupling_size_MHz": 158, "highest_NQR_line_MHz": 78.9}, "Ir2": {"Vzz_1e21_V_per_m2": -4.83, "asymmetry": 0.07, "Vzz_axis": "at right angles to c", "isotope": "191Ir", "quadrupole_coupling_size_MHz": 95.3, "highest_NQR_line_MHz": 47.7}, "Ir3": {"Vzz_1e21_V_per_m2": -5.8, "asymmetry": 0.0, "Vzz_axis": "along c", "isotope": "191Ir", "quadrupole_coupling_size_MHz": 114, "highest_NQR_line_MHz": 57.2}, "Ir4": {"Vzz_1e21_V_per_m2": -6.2, "asymmetry": 0.36, "Vzz_axis": "at right angles to c", "isotope": "191Ir", "quadrupole_coupling_size_MHz": 122, "highest_NQR_line_MHz": 62.4}}}, "structure": {"cell": {"a": 3.802, "c": 11.411}, "sites": [["V", "2g", 0, 0, 0.3295], ["Co", "1a", 0, 0, 0], ["Ir", "1c", 0.5, 0.5, 0], ["Ir", "2e", 0, 0.5, 0.5], ["Ir", "2h", 0.5, 0.5, 0.3338], ["Ir", "4i", 0, 0.5, 0.1686]], "relaxed_in": "r²SCAN", "starting_structure": "a calculated one from the Alexandria database"}, "ground_state": {"method": "r²SCAN", "program": "dft", "energy_above_hull_meV_per_atom": 23, "magnetic_order": "antiferromagnetic"}, "notes_on_the_results": {"notes": ["At Ir1, a coarser mesh of k-points changes the gradient by 6%.", "By Löwdin's projections in the DFT code, Ir1's d orbitals hold 7.94 electrons, and dxy + dx²−y² − (dxz + dyz)/2 − dz² is +0.05, with z along the axis of Vzz; Ir3's d orbitals hold 7.88 electrons, and dxy + dx²−y² − (dxz + dyz)/2 − dz² is +0.04, with z along the axis of Vzz; Ir4's d orbitals hold 7.91 electrons, and dxy + dx²−y² − (dxz + dyz)/2 − dz² is +0.04, with z along the axis of Vzz. These counts move charge from anions to cations, so they compare only between sites with like neighbours, and to about 0.03 electron. A positive imbalance makes Vzz more positive, but uneven p orbitals, which aren't counted, often outweigh it.", "The gradient at Ir1, Ir2, Ir3 and Ir4 is less sure than the known error says.", "At V and Co, a coarser mesh of k-points may change the gradient by up to a quarter, or by 0.04 × 10²¹ V/m² where it is small.", "At V the asymmetry comes out as 0.00, and 51V's coupling and highest NQR line as 0.032 and 0.007 MHz. Only Vzz is given as a value, and it shows only that the gradient is near zero, since in a metal so small a one may be mostly the k-mesh's noise."]}, "run_times": {"this_property": ["r²SCAN single point with electric field gradients (24 atoms, 576 k-points, spin-polarised): 5.3 min on 16 vCPUs (Intel Xeon).", "r²SCAN single point with electric field gradients on a coarser k-mesh as a check (24 atoms, 324 k-points, spin-polarised): 2.1 min on 16 vCPUs (Intel Xeon).", "r²SCAN single point (24 atoms, 324 k-points, spin-polarised): 1.8 min on 16 vCPUs (Intel Xeon).", "Together these used 2.5 vCPU-hours."]}}